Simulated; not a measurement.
{"formula": "C6H10AuCl", "space_group": "P4_1", "property": "band gap", "method": {"name": "HSE06, without phonons or spin–orbit coupling, but for the values that name the coupling", "program": "dft", "known_error": "In our tests on crystals of molecules or rare-gas atoms, HSE06's gap was 2 to 4.6 eV narrower than our G₀W₀'s and 3.8 narrower than one measured band gap, though 0.3 above one edge of absorption."}, "notes": ["The change that spin–orbit coupling makes to the gap is from HSE06 made self-consistent with it.", "Coordinates of k are in the reciprocal axes of the conventional cell."], "values": {"band_gap_eV": 4.66, "gap_type": "direct", "valence_top_at": "Γ", "conduction_bottom_at": "Γ", "least_direct_gap_eV": 4.66, "band_gap_with_spin_orbit_eV": 4.41, "gap_type_with_spin_orbit": "indirect, but nearly direct", "least_direct_gap_with_spin_orbit_eV": 4.43}, "structure": {"cell": {"a": 8.27, "c": 10.984}, "sites": [["Au", "4a", 0.0865, 0.1106, -0.0025], ["C", "4a", 0.024, 0.6684, 0.7777], ["C", "4a", 0.0821, 0.236, 0.3132], ["C", "4a", 0.1271, 0.5304, 0.7483], ["C", "4a", 0.1696, 0.7688, 0.1145], ["C", "4a", 0.2671, 0.5125, 0.8382], ["C", "4a", 0.3031, 0.6575, 0.1616], ["H", "4a", 0.0518, 0.4218, 0.7509], ["H", "4a", 0.0872, 0.8003, 0.1888], ["H", "4a", 0.0958, 0.7083, 0.0451], ["H", "4a", 0.1712, 0.5445, 0.655], ["H", "4a", 0.2215, 0.4776, 0.9276], ["H", "4a", 0.2485, 0.5485, 0.1995], ["H", "4a", 0.2829, 0.3721, 0.4833], ["H", "4a", 0.3329, 0.6261, 0.847], ["H", "4a", 0.3499, 0.4188, 0.8066], ["H", "4a", 0.377, 0.386, 0.3389], ["Cl", "4a", 0.1191, 0.7217, 0.4393]], "relaxed_in": "r²SCAN+rVV10", "starting_structure": "a measured one from the Crystallography Open Database"}, "ground_state": {"method": "r²SCAN+rVV10", "program": "dft", "energy_above_hull_meV_per_atom": 158, "band_gap_eV": 3.83, "band_gap_with_spin_orbit_eV": 3.55, "magnetic_order": "none"}, "notes_on_the_results": {"notes": ["The conduction bands are as low at a point near k = (0, 0, 0.35), to within 0.01 eV.", "The remaining notes are on the crystal's structure and ground state.", "Its volume ends 5% smaller than in the measured structure from which it began. The calculation leaves out thermal and zero-point expansion."]}, "run_times": {"this_property": ["HSE06 single point with band energies, 2 runs (72 atoms): 36 s (8 k-points, bands at 4 k-points) and 67 s (4 k-points, bands at 2 k-points) on 16 vCPUs.", "HSE06+SOC single point with band energies (72 atoms, 4 k-points, bands at 2 k-points): 4.0 min on 32 vCPUs (Intel Xeon).", "Together these used 2.6 vCPU-hours."]}}